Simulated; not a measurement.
{"formula": "VO2", "space_group": "C2/m", "property": "core-level shift in X-ray photoemission", "of": {"line": "O 1s", "reference": "IrO₂, in space group 136"}, "method": {"name": "r²SCAN without a U or spin–orbit coupling, with a core electron lifted to the Fermi level on one atom in a supercell of 72 atoms, and the valence electrons relaxed (ΔSCF). Our own script subtracts the reference crystal's result", "program": "VASP 6.6.1", "known_error": "Our only tests on magnets were ten lines of Fe, Co, Ni, NiO, Co₃Sn₂S₂, CuBi₂O₄ and VN (to which r²SCAN gives moments), of which divalent Cu's lay 1.5 eV below the measured one, and the others from 0.7 below to 0.4 above, while in ionic oxides without moments most lines were about 1 eV too high."}, "notes": ["The sites of O are numbered as the structure lists them, and a value without a site is the mean over its atoms.", "A positive shift is a higher binding energy than the reference's. The initial-state part is from the level's depth in the ground state, and the screening part is positive where the hole is screened less well than in the reference. Satellites, vibrations and surfaces are left out.", "The level's depth is from the crystal's own cell, and the screening part from two runs of the supercell with the same settings, with the hole and without. There the hole's atom is a species of its own, and the others may have softer PAW files.", "The reference was calculated at its measured structure.", "The remaining notes are on the crystal's structure and ground state.", "A real form can lie above another if it is made at high pressure or temperature. DFT can also misrank two forms, as r²SCAN puts rutile above anatase, and hcp Co above bcc.", "r²SCAN+U can choose the wrong magnetic order, or give one to a crystal that really has none.", "A U can give moments to a compound with one d electron that really has none, as it does the metal SrVO₃, and VO₂, whose ions really pair."], "caution": "Some of these results are doubtful; see the notes after them.", "values": {"binding_energy_from_the_fermi_level_eV": 529.44, "binding_energy_shift_eV": -0.56, "initial_state_part_eV": -0.8, "screening_part_eV": 0.24, "binding_energy_from_the_fermi_level_by_site_eV": {"O1": 529.54, "O2": 529.56, "O3": 529.34, "O4": 529.31}, "binding_energy_shift_by_site_eV": {"O1": -0.46, "O2": -0.44, "O3": -0.66, "O4": -0.69}, "initial_state_part_by_site_eV": {"O1": -0.72, "O2": -0.54, "O3": -1.05, "O4": -0.9}, "screening_part_by_site_eV": {"O1": 0.26, "O2": 0.1, "O3": 0.39, "O4": 0.21}, "counted_from": "the Fermi level", "reference_counted_from": "the Fermi level"}, "structure": {"cell": {"a": 12.042, "b": 3.653, "c": 6.475, "beta": 106.49}, "sites": [["V", "4i", 0.1015, 0, 0.1848], ["V", "4i", 0.1923, 0, 0.7672], ["O", "4i", 0.0604, 0, 0.8724], ["O", "4i", 0.1337, 0, 0.5066], ["O", "4i", 0.2691, 0, 0.1581], ["O", "4i", 0.3623, 0, 0.7895]], "relaxed_in": "r²SCAN+U (U = 1 eV on V)", "starting_structure": "a measured one from the Crystallography Open Database"}, "ground_state": {"method": "r²SCAN+U", "program": "our DFT code", "energy_above_hull_meV_per_atom": 8, "magnetic_order": "ferromagnetic"}, "notes_on_the_results": {"notes": ["The spins were started in the crystal's ferromagnetic order, but without its U. The reference, IrO₂, is calculated with no moments allowed, so any shift includes what the moments themselves do. With the hole, the moments of other atoms changed markedly, which they may have no time to do in photoemission, so the energy may be too low.", "A magnetic oxide or halide that has no gap here may be a false metal, whose orbitals can rearrange throughout the supercell once the hole lowers the symmetry, and so make the hole too cheap. A cell of 24 atoms gives the same cost within 0.1 eV, which shows no sign of such a rearrangement. It doesn't tell whether the real crystal has a gap.", "The remaining notes are on the crystal's structure and ground state.", "The crystal lies 8 meV per atom above another structure of this formula, one from our own calculations in space group P2_1/c.", "The crystal comes out as a metal with its U, which suits insulators: a U favours moments, and an order of charges or orbitals that would open a gap can be missed."]}, "run_times": {"this_property": ["VASP, r²SCAN ground state with its core levels, 2 runs: 61 s (6 atoms, 1,408 k-points) and 16 min (12 atoms, 756 k-points, spin-polarised) on 16 vCPUs (AMD EPYC).", "VASP, r²SCAN ΔSCF core-level binding energy from a ground state and a core-hole run, 9 runs: from 10 min (24 atoms, 100 k-points, spin-polarised) to 2.7 h (72 atoms, 36 k-points, spin-polarised) on 16 vCPUs, summing to 6.7 h.", "Together these used 112 vCPU-hours.", "Its runs, timed or not, include those on its reference."]}}